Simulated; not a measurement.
{"step": "cyclo[CCHCHCHCH]* → CHCHCHCHC*", "face": "θ-CuAl₂(101)", "about": "Part of a network of reactions for the thermal atomic layer deposition of CuAl2 on itself. The slab was cut from the crystal at rev-vdW-DF2's lattice (a = 6.044, c = 4.870 Å), and is 6.3 Å thick, with its lowest 42% of atoms held and Al and Cu outermost. In rev-vdW-DF2 its surface energy is 20% above that of the lowest face that was tried, (001), at chemical potentials midway between those of the film's equilibria with its two neighbouring solids. In rev-vdW-DF2's tests of this slab with Cl, CO and an adatom, a finer k-mesh than the energies' moved an energy of adsorption by up to 0.03 eV (2.5%), a wider cell (where the site was the same) by 0.01 eV (1.1%), and more held layers by 0.11 eV (10.4%), where the percentages are of those energies' mean size. By rev-vdW-DF2's static energies this ending would take up more Al even at the film's Al-poor limit, so a lone fragment here binds to a face that would probably be partly covered. The film is taken to be this form of the crystal, though it may grow in another, or be amorphous.", "method": "Plane-wave PAW DFT in our DFT code. rev-vdW-DF2 made the structures and vibrations, from starts that learned potentials proposed, and r²SCAN+rVV10, optB88-vdW and RPBE are single points on those structures. optB88-vdW is close kin to rev-vdW-DF2, so their agreement shows little, and RPBE has no dispersion, so it binds large fragments too weakly. A star marks what is adsorbed. Each fragment is alone in its cell on a clean face, where a film that grows is crowded and rough. Energies are electronic, with no zero-point energy unless they say so. The slab is Al48Cu24, with its lowest 30 atoms held, in a cell of 1.41 nm² by 22.5 Å, with a dipole correction. Its k-mesh is 2×2 shifted for structures and 3×3 shifted for energies, which are extrapolated from a Gaussian smearing of 0.2 eV. Each energy had a search for lower electronic states. rev-vdW-DF2's also tested for a magnet, and the other methods have spin only where it found one. Wavenumbers are with the slab held still, so by the reduced mass the stretch of a bond to one of its atoms is too low, by up to about half where that atom is much the lighter. Reactants and products are each at their lowest found, and apart, from runs that aren't among those timed here. Atoms count as bonded within 1.22 times the sum of their covalent radii plus 0.1 Å, and hollows of different stacking aren't told apart.", "search": "The learned potential PET-MAD began 18 scans and 40 guesses with the bonds half made, and refined the lowest, which it also tried at 24 other places. Another learned potential climbed from 32 copies of the lowest tops. DFT tried 4 of the lowest paths, and a lower one may exist. Moves between sites and conformers are taken to be faster than the step. One calculator jumped between all these structures, which is the likely cause of any warning on its trajectory's energy.", "known_errors": ["Against 15 barriers of small molecules on Ru, Rh, Ir and NiAl, derived from measurements (three are those of functionals that match molecular beams, one of them RPBE), the mean absolute error was 0.41 eV (46% of the mean size) in rev-vdW-DF2, 0.50 (55%) in r²SCAN+rVV10, 0.35 (39%) in optB88-vdW and 0.16 (18%) in RPBE. On average rev-vdW-DF2 put the 7 from the gas 0.56 eV (77%) too low, the 5 splittings on the surface 0.29 eV (31%) too low and the 3 recombinations 0.28 eV (22%) too high. In rev-vdW-DF2, 29 differences between them of over 0.2 eV (0.87 on average) were 58% off, and 86% had the right sign. So rev-vdW-DF2 missed our pass mark (0.2 eV and 25%, with differences under 50% off and 85% right in sign). RPBE met it. Trends between faces are barely tested. No measured case had a halogen, a precursor or a large ligand, or was on Mo or a silicide.", "A random 162 steps were searched again on PET-MAD alone, about three times as hard and from another seed. In rev-vdW-DF2 its top was over 0.1 eV lower (about 14% of a typical barrier) in 24, and that much higher in 11. Only 10 of the lower ones were converged saddles that lead to the products, and those were at most 0.5 eV lower.", "As a test of the program alone, VASP made r²SCAN+rVV10 single points on the same structures for 1099 steps of smaller fragments without spin. Its barriers differed from our DFT code's by a mean 0.004 eV (0.6% of their mean size), and by at most 0.03."], "outcome": "The top is a saddle that was converged on DFT's forces, with a negative curvature along its mode. DFT relaxations from its two sides gave the structures before and after it. Those could stop at 0.05 eV/Å, so either may be a shelf and no true minimum.", "top_above_the_reactants_eV": {"rev-vdW-DF2": 1.66, "r²SCAN+rVV10": 1.51, "optB88-vdW": 1.71, "RPBE": 1.74, "range": "0.23 eV, 14% of their mean size (0.20 eV without RPBE)"}, "reaction_energy_eV": {"rev-vdW-DF2": 0.63, "r²SCAN+rVV10": 0.6, "optB88-vdW": 0.58, "RPBE": 0.95, "range": "0.37 eV, 54% of their mean size (0.05 eV without RPBE)", "signs": "agree"}, "rates": {"about": "By transition-state theory, at kT/h over the highest in free energy of the top and the two sides, with no tunnelling, diffusion or count of equivalent paths. Where two fragments meet, a constant is per site, and is to be multiplied by both coverages. The adsorbate's atoms vibrate harmonically on a rigid slab, with imaginary modes and those under 50 cm⁻¹ raised to that, which understates the entropy of what is loosely bound.", "°C": [200, 300, 400], "forward": {"rev-vdW-DF2_zero_point_change_to_the_top_eV": -0.09, "rev-vdW-DF2_prefactor_over_the_top_at_300_°C_per_s": "9.0e+12", "log10_rate_constant_per_s": {"rev-vdW-DF2": [-3.8, -0.8, 1.3], "r²SCAN+rVV10": [-2.2, 0.5, 2.4], "optB88-vdW": [-4.3, -1.3, 0.9], "RPBE": [-4.6, -1.5, 0.7], "range": [2.4, 2.0, 1.7], "range_without_RPBE": [2.1, 1.8, 1.5]}}, "backward": {"rev-vdW-DF2_zero_point_change_to_the_top_eV": -0.03, "rev-vdW-DF2_prefactor_over_the_top_at_300_°C_per_s": "2.2e+13", "log10_rate_constant_per_s": {"rev-vdW-DF2": [2.6, 4.5, 5.9], "r²SCAN+rVV10": [3.9, 5.6, 6.8], "optB88-vdW": [1.6, 3.7, 5.2], "RPBE": [5.2, 6.7, 7.7], "range": [3.6, 3.0, 2.5], "range_without_RPBE": [2.3, 1.9, 1.6]}}}, "in_rev-vdW-DF2": {"apart": {"cyclo[CCHCHCHCH]*": "C to 1 Al and 1 Cu; C to 1 Al", "CHCHCHCHC*": "C to 4 Al; C to 1 Al; C to 1 Cu; C to 1 Al and 1 Cu"}, "along_the_path": {"before": {"eV_against_the_top_on_the_structures_mesh": -1.38, "parting_C1–C8_Å": 1.43, "bonded": "C to 1 Al and 1 Cu; C to 1 Al; C to 1 Cu"}, "top": {"eV_against_the_top_on_the_structures_mesh": 0.0, "parting_C1–C8_Å": 2.17, "bonded": "C to 2 Al and 1 Cu; C to 1 Al and 1 Cu"}, "after": {"eV_against_the_top_on_the_structures_mesh": -0.85, "parting_C1–C8_Å": 3.09, "bonded": "C to 2 Al and 1 Cu; C to 1 Al and 1 Cu"}}, "at_the_top": {"bonds_to_the_slab_Å": {"C1–Cu(s)": [1.95], "C1–Al(s)": [2.01, 2.3], "C8–Cu(s)": [2.06], "C8–Al(s)": [2.11]}, "own_bonds_Å": {"C1–C2": 1.39, "C2–H3": 1.09, "C2–C4": 1.43, "C4–H5": 1.09, "C4–C6": 1.36, "C6–H7": 1.09, "C6–C8": 1.45, "C8–H9": 1.1}, "bader_charge_e": -1.73, "bader_charges_e": {"C1": -1.11, "C2": -0.08, "H3": 0.05, "C4": -0.03, "H5": 0.04, "C6": -0.03, "H7": 0.04, "C8": -0.67, "H9": 0.05}, "work_function_eV": {"clean": 4.6, "with_it": 4.23}, "d_band_centre_of_the_bonded_atoms_when_clean_eV": -3.3, "largest_move_of_a_slab_atom_Å": 0.22, "wavenumbers_cm-1": "296i 67 125 163 209 302 379 480 516 627 684 699 791 804 892 1019 1033 1084 1137 1195 1351 1376 1505 2947 3045 3048 3108", "structure_Å": "C1 0.00 0.00 1.02; C2 -0.90 -0.59 1.90; H3 -0.79 -1.64 2.18; C4 -1.90 0.22 2.53; H5 -2.67 -0.20 3.17; C6 -1.72 1.56 2.34; H7 -2.32 2.29 2.88; C8 -0.68 2.02 1.43; H9 0.15 2.56 1.92; Al(s) -1.12 -1.11 -0.65; Cu(s) -0.08 1.32 -0.41; Al(s) 1.59 -0.67 -0.01; Al(s) -1.52 3.33 -0.01"}}, "run_times": ["a search for a fragment's poses with the learned potential PET-MAD (81 atoms): 757 s on 16 vCPUs (Intel Xeon).", "a search for a step's saddles with the learned potential PET-MAD (81 atoms): 441 s on 16 vCPUs (AMD EPYC).", "rev-vdW-DF2 search for a saddle and its ends in our DFT code, with the learned potential PET-MAD choosing the steps, 2 runs (81 atoms): 327 to 1,690 s each on 16 vCPUs (AMD EPYC).", "rev-vdW-DF2 relaxation of a slab in our DFT code (72 atoms): 53 s on 16 vCPUs (Intel Xeon).", "rev-vdW-DF2 single point on a slab in our DFT code, with a search for lower electronic states, 3 runs (72 to 81 atoms): 18 to 433 s each on 16 vCPUs (AMD EPYC, Intel Xeon).", "r²SCAN+rVV10 single point on a slab in our DFT code, with a search for lower electronic states, 2 runs (72 to 81 atoms): 152 to 186 s each on 16 vCPUs (Intel Xeon).", "optB88-vdW single point on a slab in our DFT code, with a search for lower electronic states, 2 runs (72 to 81 atoms): 28 to 38 s each on 16 vCPUs (AMD EPYC).", "RPBE single point on a slab in our DFT code, with a search for lower electronic states, 2 runs (72 to 81 atoms): 21 to 82 s each on 16 vCPUs (AMD EPYC).", "searches for saddles and their ends with a learned potential, and not DFT (81 atoms): 23 s on one shared H100.", "rev-vdW-DF2 force constants of an adsorbate by finite differences in our DFT code, 2 runs (81 atoms): 570 to 826 s each on 16 vCPUs (Intel Xeon)."]}